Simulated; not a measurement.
{"material": "amorphous Ti₀.₈Sc₀.₂O₁.₉ on GaN", "family": "amorphous insulators on GaN and silicon carbide", "design": {"channel": "GaN", "host": "Ti", "guest": "Sc", "share": 0.2, "nitrogen": 0}, "what": "one periodic stack of amorphous Ti₀.₈Sc₀.₂O₁.₉ and GaN(0001), with two interfaces", "formula": "Ga120Sc8Ti32H18N120O85", "method": "Quenched from the melt with the learned potential PET-MAD, and partly relaxed in r²SCAN with the channel's inner planes held. The barriers use this stack's line-up, HSE06 edges for the channel, and dielectric-dependent PBE0 edges for the vibrating glass. The channel is two mirrored halves, whose backs are capped with hydrogen and face each other across a gap.", "check_against_measurements": {"summary": "Barriers for holes were compared with 18 photoemission values from three groups, mostly of simple oxides on GaN. A change of insulator within one group's values was 0.63 eV off, against 1.03 eV for predicting no change, but among the metal oxides alone it was hardly better than predicting no change. Barriers for electrons failed the same check (1.6 eV off, no better than no change), and oxynitrides, the interface's own dipole and the other properties are unchecked.", "properties": {"barrier for holes": {"bar": "missed, with an error in a change of 0.63 eV, where 0.5 was allowed and predicting no change gives 1.03", "least_change_taken_as_resolved": "0.65 eV"}}, "failed": {"barrier for electrons": "an error in a change of 1.63 eV, against a bar of 0.50 and 1.60 for predicting no change"}}, "known_limit": "Against 12 measured cases on GaN and SiC, ten of this method's conduction edges were within about 0.8 eV, as often high as low. MgO's was about 3 eV too low, and that of an oxide of Al and Ti 1.5 eV too high. So a change in the barrier for electrons between insulators was no better than predicting none.", "caveats": ["By our own rule, a cell is partly crystallised if its cations' strongest Bragg peak is over half a perfect crystal's. Glassy ones have 0.15 to 0.4 of it, and some lie between.", "The hybrid's gaps of these glasses can miss those of real films by about 2 eV either way. Silica's is 9.9 eV against a measured 8.9 (Afanas'ev and Stesmans, 2000), and MgO's barriers on GaN are 2.3 eV for holes and 0.1 for electrons, against a measured 1.2 and 2.8 (Supardan and colleagues, 2019)."], "against_photoemission": "This very pair wasn't compared. In the check's TiO₂ on GaN, the insulator's conduction edge over the channel's valence edge is 0.53 eV above one group's measured value, and the barrier for holes is 0.34 eV above one group's measured value. This design may miss by another amount.", "quench_ps": 14.1, "partly_crystallised": false, "strongest_bragg_peak_of_the_cations": 0.26, "barriers_ev": {"electrons": 0.734, "holes": 0.884}, "r2scan_gap_at_one_k_point_ev": 2.428, "largest_force_left_ev_angstrom": 0.247, "structure_from_learned_potential": {"lattice_angstrom": [[9.567, 5.524, 0.0], [-9.567, 5.524, 0.0], [0.0, 0.0, 46.223]], "sites_fractional": [["Ga", 0.0066, 0.509, 0.6079], ["Ga", 0.176, 0.8413, 0.6085], ["Ga", 0.9996, 0.0022, 0.6074], ["Ga", 0.1665, 0.3331, 0.6065], ["Ga", 0.334, 0.6669, 0.6048], ["Ga", 0.3323, 0.1699, 0.6079], ["Ga", 0.5004, 0.5009, 0.6046], ["Ga", 0.6685, 0.8355, 0.6053], ["Ga", 0.5048, 0.0049, 0.6078], ["Ga", 0.6667, 0.3347, 0.6077], ["Ga", 0.8342, 0.6694, 0.6061], ["Ga", 0.8314, 0.1717, 0.6085], ["N", 0.1706, 0.6736, 0.5927], ["N", 0.3393, 0.007, 0.5936], ["N", 0.165, 0.1659, 0.5929], ["N", 0.3325, 0.4991, 0.5922], ["N", 0.5016, 0.8369, 0.5931], ["N", 0.4998, 0.3335, 0.5931], ["N", 0.6687, 0.6691, 0.5917], ["N", 0.8337, 0.0052, 0.5937], ["N", 0.6676, 0.1713, 0.5928], ["N", 0.8357, 0.5023, 0.5941], ["N", 0.0043, 0.8357, 0.5944], ["N", 0.0007, 0.3378, 0.5937], ["Ga", 0.1665, 0.6676, 0.5508], ["Ga", 0.3344, 0.0011, 0.5514], ["Ga", 0.1665, 0.1661, 0.5509], ["Ga", 0.3327, 0.4993, 0.5503], ["Ga", 0.5002, 0.8345, 0.5508], ["Ga", 0.4997, 0.3325, 0.5509], ["Ga", 0.6672, 0.667, 0.55], ["Ga", 0.8337, 0.0015, 0.5511], ["Ga", 0.6669, 0.1673, 0.551], ["Ga", 0.8336, 0.4996, 0.5513], ["Ga", 0.0012, 0.8337, 0.5514], ["Ga", 0.9998, 0.3337, 0.5514], ["N", 0.0, 0.5, 0.537], ["N", 0.1667, 0.8333, 0.537], ["N", 0.0, 0.0, 0.537], ["N", 0.1667, 0.3333, 0.537], ["N", 0.3333, 0.6667, 0.537], ["N", 0.3333, 0.1667, 0.537], ["N", 0.5, 0.5, 0.537], ["N", 0.6667, 0.8333, 0.537], ["N", 0.5, 0.0, 0.537], ["N", 0.6667, 0.3333, 0.537], ["N", 0.8333, 0.6667, 0.537], ["N", 0.8333, 0.1667, 0.537], ["Ga", 0.0, 0.5, 0.4946], ["Ga", 0.1667, 0.8333, 0.4946], ["Ga", 0.0, 0.0, 0.4946], ["Ga", 0.1667, 0.3333, 0.4946], ["Ga", 0.3333, 0.6667, 0.4946], ["Ga", 0.3333, 0.1667, 0.4946], ["Ga", 0.5, 0.5, 0.4946], ["Ga", 0.6667, 0.8333, 0.4946], ["Ga", 0.5, 0.0, 0.4946], ["Ga", 0.6667, 0.3333, 0.4946], ["Ga", 0.8333, 0.6667, 0.4946], ["Ga", 0.8333, 0.1667, 0.4946], ["N", 0.1667, 0.6667, 0.4808], ["N", 0.3333, 1.0, 0.4808], ["N", 0.1667, 0.1667, 0.4808], ["N", 0.3333, 0.5, 0.4808], ["N", 0.5, 0.8333, 0.4808], ["N", 0.5, 0.3333, 0.4808], ["N", 0.6667, 0.6667, 0.4808], ["N", 0.8333, 1.0, 0.4808], ["N", 0.6667, 0.1667, 0.4808], ["N", 0.8333, 0.5, 0.4808], ["N", 0.0, 0.8333, 0.4808], ["N", 1.0, 0.3333, 0.4808], ["Ga", 0.1667, 0.6667, 0.4384], ["Ga", 0.3333, 1.0, 0.4384], ["Ga", 0.1667, 0.1667, 0.4384], ["Ga", 0.3333, 0.5, 0.4384], ["Ga", 0.5, 0.8333, 0.4384], ["Ga", 0.5, 0.3333, 0.4384], ["Ga", 0.6667, 0.6667, 0.4384], ["Ga", 0.8333, 1.0, 0.4384], ["Ga", 0.6667, 0.1667, 0.4384], ["Ga", 0.8333, 0.5, 0.4384], ["Ga", 0.0, 0.8333, 0.4384], ["Ga", 1.0, 0.3333, 0.4384], ["N", 0.0, 0.5, 0.4246], ["N", 0.1667, 0.8333, 0.4246], ["N", 0.0, 0.0, 0.4246], ["N", 0.1667, 0.3333, 0.4246], ["N", 0.3333, 0.6667, 0.4246], ["N", 0.3333, 0.1667, 0.4246], ["N", 0.5, 0.5, 0.4246], ["N", 0.6667, 0.8333, 0.4246], ["N", 0.5, 0.0, 0.4246], ["N", 0.6667, 0.3333, 0.4246], ["N", 0.8333, 0.6667, 0.4246], ["N", 0.8333, 0.1667, 0.4246], ["Ga", 0.0, 0.5, 0.3823], ["Ga", 0.1667, 0.8333, 0.3823], ["Ga", 0.0, 0.0, 0.3823], ["Ga", 0.1667, 0.3333, 0.3823], ["Ga", 0.3333, 0.6667, 0.3823], ["Ga", 0.3333, 0.1667, 0.3823], ["Ga", 0.5, 0.5, 0.3823], ["Ga", 0.6667, 0.8333, 0.3823], ["Ga", 0.5, 0.0, 0.3823], ["Ga", 0.6667, 0.3333, 0.3823], ["Ga", 0.8333, 0.6667, 0.3823], ["Ga", 0.8333, 0.1667, 0.3823], ["N", 0.1667, 0.6667, 0.3684], ["N", 0.3333, 1.0, 0.3684], ["N", 0.1667, 0.1667, 0.3684], ["N", 0.3333, 0.5, 0.3684], ["N", 0.5, 0.8333, 0.3684], ["N", 0.5, 0.3333, 0.3684], ["N", 0.6667, 0.6667, 0.3684], ["N", 0.8333, 1.0, 0.3684], ["N", 0.6667, 0.1667, 0.3684], ["N", 0.8333, 0.5, 0.3684], ["N", 0.0, 0.8333, 0.3684], ["N", 1.0, 0.3333, 0.3684], ["H", 0.3333, 1.0, 0.3463], ["H", 0.1667, 0.1667, 0.3463], ["H", 0.3333, 0.5, 0.3463], ["H", 0.5, 0.8333, 0.3463], ["H", 0.6667, 0.6667, 0.3463], ["H", 0.6667, 0.1667, 0.3463], ["H", 0.8333, 0.5, 0.3463], ["H", 0.0, 0.8333, 0.3463], ["H", 1.0, 0.3333, 0.3463], ["Ga", 0.9961, 0.4952, 0.9989], ["Ga", 0.1662, 0.8314, 0.9998], ["Ga", 0.0006, 0.0028, 0.0028], ["Ga", 0.1676, 0.335, 1.0], ["Ga", 0.3361, 0.6649, 0.9994], ["Ga", 0.3328, 0.165, 0.999], ["Ga", 0.4988, 0.4984, 0.0001], ["Ga", 0.6683, 0.8364, 0.0014], ["Ga", 0.4997, 0.0003, 0.001], ["Ga", 0.6631, 0.3337, 0.0014], ["Ga", 0.8353, 0.6686, 0.9991], ["Ga", 0.8307, 0.1667, 0.9999], ["N", 0.1657, 0.6631, 0.0125], ["N", 0.3314, 0.9989, 0.0134], ["N", 0.1698, 0.1688, 0.0136], ["N", 0.3344, 0.4993, 0.0149], ["N", 0.5001, 0.833, 0.0142], ["N", 0.4953, 0.3307, 0.0143], ["N", 0.6674, 0.6667, 0.0128], ["N", 0.8335, 0.0033, 0.0153], ["N", 0.6647, 0.1682, 0.0147], ["N", 0.8322, 0.502, 0.0136], ["N", 0.0008, 0.8331, 0.0143], ["N", 0.999, 0.332, 0.0134], ["Ga", 0.1666, 0.6659, 0.0554], ["Ga", 0.333, 0.0001, 0.0559], ["Ga", 0.1681, 0.168, 0.0561], ["Ga", 0.3337, 0.5001, 0.0563], ["Ga", 0.4997, 0.8329, 0.0563], ["Ga", 0.4989, 0.3327, 0.0562], ["Ga", 0.6668, 0.6663, 0.0558], ["Ga", 0.8331, 0.0009, 0.0569], ["Ga", 0.6665, 0.1668, 0.0564], ["Ga", 0.8335, 0.5006, 0.0559], ["Ga", 0.0, 0.8328, 0.0563], ["Ga", 0.9999, 0.3333, 0.0558], ["N", 0.0, 0.5, 0.07], ["N", 0.1667, 0.8333, 0.07], ["N", 0.0, 0.0, 0.07], ["N", 0.1667, 0.3333, 0.07], ["N", 0.3333, 0.6667, 0.07], ["N", 0.3333, 0.1667, 0.07], ["N", 0.5, 0.5, 0.07], ["N", 0.6667, 0.8333, 0.07], ["N", 0.5, 0.0, 0.07], ["N", 0.6667, 0.3333, 0.07], ["N", 0.8333, 0.6667, 0.07], ["N", 0.8333, 0.1667, 0.07], ["Ga", 0.0, 0.5, 0.1124], ["Ga", 0.1667, 0.8333, 0.1124], ["Ga", 0.0, 0.0, 0.1124], ["Ga", 0.1667, 0.3333, 0.1124], ["Ga", 0.3333, 0.6667, 0.1124], ["Ga", 0.3333, 0.1667, 0.1124], ["Ga", 0.5, 0.5, 0.1124], ["Ga", 0.6667, 0.8333, 0.1124], ["Ga", 0.5, 0.0, 0.1124], ["Ga", 0.6667, 0.3333, 0.1124], ["Ga", 0.8333, 0.6667, 0.1124], ["Ga", 0.8333, 0.1667, 0.1124], ["N", 0.1667, 0.6667, 0.1262], ["N", 0.3333, 1.0, 0.1262], ["N", 0.1667, 0.1667, 0.1262], ["N", 0.3333, 0.5, 0.1262], ["N", 0.5, 0.8333, 0.1262], ["N", 0.5, 0.3333, 0.1262], ["N", 0.6667, 0.6667, 0.1262], ["N", 0.8333, 1.0, 0.1262], ["N", 0.6667, 0.1667, 0.1262], ["N", 0.8333, 0.5, 0.1262], ["N", 0.0, 0.8333, 0.1262], ["N", 1.0, 0.3333, 0.1262], ["Ga", 0.1667, 0.6667, 0.1686], ["Ga", 0.3333, 1.0, 0.1686], ["Ga", 0.1667, 0.1667, 0.1686], ["Ga", 0.3333, 0.5, 0.1686], ["Ga", 0.5, 0.8333, 0.1686], ["Ga", 0.5, 0.3333, 0.1686], ["Ga", 0.6667, 0.6667, 0.1686], ["Ga", 0.8333, 1.0, 0.1686], ["Ga", 0.6667, 0.1667, 0.1686], ["Ga", 0.8333, 0.5, 0.1686], ["Ga", 0.0, 0.8333, 0.1686], ["Ga", 1.0, 0.3333, 0.1686], ["N", 0.0, 0.5, 0.1824], ["N", 0.1667, 0.8333, 0.1824], ["N", 0.0, 0.0, 0.1824], ["N", 0.1667, 0.3333, 0.1824], ["N", 0.3333, 0.6667, 0.1824], ["N", 0.3333, 0.1667, 0.1824], ["N", 0.5, 0.5, 0.1824], ["N", 0.6667, 0.8333, 0.1824], ["N", 0.5, 0.0, 0.1824], ["N", 0.6667, 0.3333, 0.1824], ["N", 0.8333, 0.6667, 0.1824], ["N", 0.8333, 0.1667, 0.1824], ["Ga", 0.0, 0.5, 0.2248], ["Ga", 0.1667, 0.8333, 0.2248], ["Ga", 0.0, 0.0, 0.2248], ["Ga", 0.1667, 0.3333, 0.2248], ["Ga", 0.3333, 0.6667, 0.2248], ["Ga", 0.3333, 0.1667, 0.2248], ["Ga", 0.5, 0.5, 0.2248], ["Ga", 0.6667, 0.8333, 0.2248], ["Ga", 0.5, 0.0, 0.2248], ["Ga", 0.6667, 0.3333, 0.2248], ["Ga", 0.8333, 0.6667, 0.2248], ["Ga", 0.8333, 0.1667, 0.2248], ["N", 0.1667, 0.6667, 0.2386], ["N", 0.3333, 1.0, 0.2386], ["N", 0.1667, 0.1667, 0.2386], ["N", 0.3333, 0.5, 0.2386], ["N", 0.5, 0.8333, 0.2386], ["N", 0.5, 0.3333, 0.2386], ["N", 0.6667, 0.6667, 0.2386], ["N", 0.8333, 1.0, 0.2386], ["N", 0.6667, 0.1667, 0.2386], ["N", 0.8333, 0.5, 0.2386], ["N", 0.0, 0.8333, 0.2386], ["N", 1.0, 0.3333, 0.2386], ["H", 0.3333, 1.0, 0.2607], ["H", 0.1667, 0.1667, 0.2607], ["H", 0.3333, 0.5, 0.2607], ["H", 0.5, 0.8333, 0.2607], ["H", 0.6667, 0.6667, 0.2607], ["H", 0.6667, 0.1667, 0.2607], ["H", 0.8333, 0.5, 0.2607], ["H", 0.0, 0.8333, 0.2607], ["H", 1.0, 0.3333, 0.2607], ["O", 0.4837, 0.069, 0.7589], ["O", 0.6578, 0.348, 0.6483], ["O", 0.5246, 0.2901, 0.7955], ["O", 0.5819, 0.5835, 0.7897], ["O", 0.6619, 0.8087, 0.6456], ["Ti", 0.6105, 0.7813, 0.783], ["O", 0.9691, 0.7847, 0.8114], ["O", 0.5019, 0.987, 0.9613], ["O", 0.0463, 0.5365, 0.6471], ["Ti", 0.756, 0.627, 0.8022], ["Ti", 0.4864, 0.3209, 0.9368], ["Ti", 0.2112, 0.244, 0.6778], ["O", 0.2452, 0.0456, 0.8033], ["O", 0.9923, 0.4155, 0.747], ["Ti", 0.477, 0.7932, 0.8374], ["O", 0.5653, 0.7255, 0.8601], ["Ti", 0.4921, 0.2493, 0.756], ["Sc", 0.9981, 0.3511, 0.6676], ["Ti", 0.2072, 0.6195, 0.8816], ["O", 0.6923, 0.2985, 0.7438], ["O", 0.5982, 0.9749, 0.8621], ["Ti", 0.8594, 0.8662, 0.945], ["O", 0.5818, 0.2972, 0.9079], ["O", 0.1055, 0.2089, 0.888], ["O", 0.1518, 0.6999, 0.9069], ["O", 0.0859, 0.9176, 0.7556], ["O", 0.6452, 0.0572, 0.71], ["Ti", 0.9376, 0.9376, 0.8249], ["O", 0.0713, 0.9735, 0.854], ["Ti", 0.1324, 0.3914, 0.7266], ["O", 0.5989, 0.6119, 0.691], ["O", 0.3353, 0.3963, 0.6976], ["O", 0.7493, 0.5008, 0.6989], ["O", 0.7787, 0.9119, 0.6975], ["O", 0.48, 0.1456, 0.6886], ["Ti", 0.847, 0.8428, 0.6697], ["O", 0.5791, 0.8561, 0.9141], ["O", 0.9865, 0.6308, 0.734], ["O", 0.9456, 0.4667, 0.8117], ["O", 0.3783, 0.3694, 0.9131], ["O", 0.1442, 0.5159, 0.6981], ["O", 0.2257, 0.8466, 0.7013], ["Ti", 0.3259, 0.4918, 0.7876], ["O", 0.3741, 0.0086, 0.907], ["Ti", 0.1669, 0.158, 0.7723], ["Sc", 0.5444, 0.1232, 0.8821], ["Ti", 0.0707, 0.415, 0.8312], ["O", 0.4684, 0.7583, 0.6942], ["O", 0.543, 0.0287, 0.6473], ["O", 0.5093, 0.5106, 0.6445], ["O", 0.352, 0.2975, 0.8541], ["O", 0.3154, 0.7549, 0.8545], ["Ti", 0.0174, 0.0207, 0.8858], ["O", 0.2235, 0.8618, 0.6475], ["O", 0.0623, 0.2507, 0.6976], ["O", 0.4281, 0.6785, 0.8025], ["Ti", 0.506, 0.6725, 0.6634], ["Ti", 0.646, 0.0031, 0.9413], ["O", 0.7313, 0.2701, 0.8499], ["O", 0.4494, 0.1204, 0.8446], ["O", 0.9632, 0.2385, 0.8333], ["O", 0.6424, 0.3401, 0.9618], ["Ti", 0.2723, 0.3614, 0.8791], ["O", 0.6939, 0.1359, 0.9119], ["O", 0.8057, 0.6634, 0.6469], ["O", 0.8372, 0.898, 0.9059], ["Ti", 0.3303, 0.4907, 0.9416], ["Ti", 0.0689, 0.8123, 0.7216], ["Sc", 0.7746, 0.3227, 0.935], ["Ti", 0.3781, 0.2004, 0.8246], ["O", 0.3636, 0.6448, 0.9612], ["O", 0.5406, 0.4273, 0.7395], ["O", 0.1587, 0.725, 0.7814], ["O", 0.344, 0.1536, 0.9566], ["O", 0.151, 0.3141, 0.6461], ["O", 0.0127, 0.0632, 0.7985], ["O", 0.8554, 0.497, 0.9084], ["Ti", 0.483, 0.5303, 0.724], ["O", 0.9677, 0.9763, 0.6469], ["O", 0.272, 0.5211, 0.9043], ["O", 0.9952, 0.0066, 0.9631], ["O", 0.0327, 0.5033, 0.8641], ["O", 0.8348, 0.3222, 0.6945], ["O", 0.2872, 0.3129, 0.7966], ["Ti", 0.6276, 0.8783, 0.7168], ["O", 0.9584, 0.482, 0.9597], ["O", 0.575, 0.7111, 0.7428], ["O", 0.488, 0.4739, 0.9599], ["O", 0.8212, 0.2008, 0.6475], ["Sc", 0.7291, 0.3497, 0.8073], ["O", 0.3029, 0.1631, 0.6476], ["Ti", 0.8369, 0.4371, 0.7217], ["O", 0.3142, 0.1782, 0.7489], ["Sc", 0.2143, 0.6897, 0.6718], ["O", 0.7407, 0.5229, 0.8343], ["O", 0.3477, 0.6588, 0.6449], ["O", 0.7966, 0.1643, 0.9609], ["Sc", 0.9999, 0.6448, 0.9358], ["O", 0.9485, 0.8057, 0.6955], ["O", 0.0955, 0.2356, 0.7515], ["Ti", 0.3021, 0.0293, 0.6754], ["Ti", 0.2518, 0.9806, 0.9333], ["O", 0.2395, 0.4678, 0.8505], ["O", 0.6714, 0.9478, 0.7565], ["O", 0.1882, 0.3563, 0.9607], ["Ti", 0.6444, 0.1554, 0.6745], ["O", 0.1596, 0.4795, 0.7934], ["O", 0.7707, 0.8129, 0.8025], ["O", 0.734, 0.1824, 0.7919], ["O", 0.166, 0.8288, 0.9594], ["Sc", 0.8342, 0.464, 0.8663], ["Ti", 0.014, 0.5479, 0.7755], ["Ti", 0.6674, 0.5054, 0.6655], ["O", 0.8596, 0.7055, 0.958], ["Sc", 0.755, 0.1034, 0.8315], ["O", 0.7084, 0.8715, 0.9615], ["Ti", 0.1295, 0.869, 0.7899], ["Ti", 0.675, 0.8771, 0.8821], ["O", 0.0975, 0.9613, 0.9142], ["Ti", 0.6565, 0.1119, 0.7549], ["O", 0.8416, 0.9807, 0.8544], ["O", 0.8217, 0.535, 0.7784], ["O", 0.6092, 0.9167, 0.8102], ["O", 0.3151, 0.4977, 0.7476], ["O", 0.195, 0.0796, 0.6954]]}, "structure_after_r2scan": {"lattice_angstrom": [[9.567, 5.524, 0.0], [-9.567, 5.524, 0.0], [0.0, 0.0, 46.223]], "sites_fractional": [["Ga", 0.0041, 0.5048, 0.6076], ["Ga", 0.1738, 0.837, 0.6087], ["Ga", 0.9975, 0.9982, 0.6079], ["Ga", 0.1643, 0.3293, 0.6063], ["Ga", 0.3324, 0.6638, 0.605], ["Ga", 0.3299, 0.1654, 0.6081], ["Ga", 0.4982, 0.4973, 0.6046], ["Ga", 0.6663, 0.8315, 0.606], ["Ga", 0.5027, 0.0009, 0.608], ["Ga", 0.6641, 0.331, 0.6078], ["Ga", 0.8311, 0.6651, 0.6066], ["Ga", 0.8283, 0.167, 0.6081], ["N", 0.169, 0.6702, 0.5928], ["N", 0.3371, 0.003, 0.5937], ["N", 0.163, 0.1619, 0.593], ["N", 0.3304, 0.4959, 0.5922], ["N", 0.5004, 0.8333, 0.5933], ["N", 0.4973, 0.3297, 0.5932], ["N", 0.6668, 0.6659, 0.5919], ["N", 0.8318, 0.0007, 0.5939], ["N", 0.6649, 0.1679, 0.5928], ["N", 0.8331, 0.4991, 0.5942], ["N", 0.0018, 0.8318, 0.5947], ["N", 0.9984, 0.3339, 0.5936], ["Ga", 0.1666, 0.6675, 0.5509], ["Ga", 0.3341, 0.0006, 0.5515], ["Ga", 0.1664, 0.1659, 0.551], ["Ga", 0.3325, 0.4991, 0.5503], ["Ga", 0.5003, 0.8341, 0.5509], ["Ga", 0.4995, 0.3319, 0.551], ["Ga", 0.667, 0.6668, 0.5503], ["Ga", 0.8335, 0.0008, 0.5513], ["Ga", 0.6664, 0.1669, 0.551], ["Ga", 0.8333, 0.4995, 0.5514], ["Ga", 0.0008, 0.8333, 0.5517], ["Ga", 0.9995, 0.3334, 0.5514], ["N", 0.0, 0.5, 0.537], ["N", 0.1667, 0.8333, 0.537], ["N", 0.0, 0.0, 0.537], ["N", 0.1667, 0.3333, 0.537], ["N", 0.3333, 0.6667, 0.537], ["N", 0.3333, 0.1667, 0.537], ["N", 0.5, 0.5, 0.537], ["N", 0.6667, 0.8333, 0.537], ["N", 0.5, 0.0, 0.537], ["N", 0.6667, 0.3333, 0.537], ["N", 0.8333, 0.6667, 0.537], ["N", 0.8333, 0.1667, 0.537], ["Ga", 0.0, 0.5, 0.4946], ["Ga", 0.1667, 0.8333, 0.4946], ["Ga", 0.0, 0.0, 0.4946], ["Ga", 0.1667, 0.3333, 0.4946], ["Ga", 0.3333, 0.6667, 0.4946], ["Ga", 0.3333, 0.1667, 0.4946], ["Ga", 0.5, 0.5, 0.4946], ["Ga", 0.6667, 0.8333, 0.4946], ["Ga", 0.5, 0.0, 0.4946], ["Ga", 0.6667, 0.3333, 0.4946], ["Ga", 0.8333, 0.6667, 0.4946], ["Ga", 0.8333, 0.1667, 0.4946], ["N", 0.1667, 0.6667, 0.4808], ["N", 0.3333, 1.0, 0.4808], ["N", 0.1667, 0.1667, 0.4808], ["N", 0.3333, 0.5, 0.4808], ["N", 0.5, 0.8333, 0.4808], ["N", 0.5, 0.3333, 0.4808], ["N", 0.6667, 0.6667, 0.4808], ["N", 0.8333, 1.0, 0.4808], ["N", 0.6667, 0.1667, 0.4808], ["N", 0.8333, 0.5, 0.4808], ["N", 0.0, 0.8333, 0.4808], ["N", 1.0, 0.3333, 0.4808], ["Ga", 0.1667, 0.6667, 0.4384], ["Ga", 0.3333, 1.0, 0.4384], ["Ga", 0.1667, 0.1667, 0.4384], ["Ga", 0.3333, 0.5, 0.4384], ["Ga", 0.5, 0.8333, 0.4384], ["Ga", 0.5, 0.3333, 0.4384], ["Ga", 0.6667, 0.6667, 0.4384], ["Ga", 0.8333, 1.0, 0.4384], ["Ga", 0.6667, 0.1667, 0.4384], ["Ga", 0.8333, 0.5, 0.4384], ["Ga", 0.0, 0.8333, 0.4384], ["Ga", 1.0, 0.3333, 0.4384], ["N", 0.0, 0.5, 0.4246], ["N", 0.1667, 0.8333, 0.4246], ["N", 0.0, 0.0, 0.4246], ["N", 0.1667, 0.3333, 0.4246], ["N", 0.3333, 0.6667, 0.4246], ["N", 0.3333, 0.1667, 0.4246], ["N", 0.5, 0.5, 0.4246], ["N", 0.6667, 0.8333, 0.4246], ["N", 0.5, 0.0, 0.4246], ["N", 0.6667, 0.3333, 0.4246], ["N", 0.8333, 0.6667, 0.4246], ["N", 0.8333, 0.1667, 0.4246], ["Ga", 0.0, 0.5, 0.3823], ["Ga", 0.1667, 0.8333, 0.3823], ["Ga", 0.0, 0.0, 0.3823], ["Ga", 0.1667, 0.3333, 0.3823], ["Ga", 0.3333, 0.6667, 0.3823], ["Ga", 0.3333, 0.1667, 0.3823], ["Ga", 0.5, 0.5, 0.3823], ["Ga", 0.6667, 0.8333, 0.3823], ["Ga", 0.5, 0.0, 0.3823], ["Ga", 0.6667, 0.3333, 0.3823], ["Ga", 0.8333, 0.6667, 0.3823], ["Ga", 0.8333, 0.1667, 0.3823], ["N", 0.1667, 0.6667, 0.3684], ["N", 0.3333, 1.0, 0.3684], ["N", 0.1667, 0.1667, 0.3684], ["N", 0.3333, 0.5, 0.3684], ["N", 0.5, 0.8333, 0.3684], ["N", 0.5, 0.3333, 0.3684], ["N", 0.6667, 0.6667, 0.3684], ["N", 0.8333, 1.0, 0.3684], ["N", 0.6667, 0.1667, 0.3684], ["N", 0.8333, 0.5, 0.3684], ["N", 0.0, 0.8333, 0.3684], ["N", 1.0, 0.3333, 0.3684], ["H", 0.3333, 1.0, 0.3463], ["H", 0.1667, 0.1667, 0.3463], ["H", 0.3333, 0.5, 0.3463], ["H", 0.5, 0.8333, 0.3463], ["H", 0.6667, 0.6667, 0.3463], ["H", 0.6667, 0.1667, 0.3463], ["H", 0.8333, 0.5, 0.3463], ["H", 0.0, 0.8333, 0.3463], ["H", 1.0, 0.3333, 0.3463], ["Ga", 0.9961, 0.4959, 0.9993], ["Ga", 0.1675, 0.8329, 0.9996], ["Ga", 0.0026, 0.0028, 0.0022], ["Ga", 0.1664, 0.3339, 0.0002], ["Ga", 0.3375, 0.6627, 0.9985], ["Ga", 0.3318, 0.1667, 0.0009], ["Ga", 0.4968, 0.4942, 0.998], ["Ga", 0.6706, 0.8365, 0.0003], ["Ga", 0.5005, 0.9996, 0.0013], ["Ga", 0.6602, 0.3308, 0.9998], ["Ga", 0.8349, 0.6684, 0.9991], ["Ga", 0.8316, 0.1671, 0.9999], ["N", 0.1682, 0.6647, 0.012], ["N", 0.3324, 0.9992, 0.0138], ["N", 0.1677, 0.1686, 0.0145], ["N", 0.3351, 0.4974, 0.0144], ["N", 0.5013, 0.8313, 0.0137], ["N", 0.497, 0.3317, 0.0143], ["N", 0.6652, 0.6646, 0.0119], ["N", 0.8356, 0.0031, 0.0147], ["N", 0.6655, 0.1682, 0.0145], ["N", 0.8294, 0.4998, 0.0131], ["N", 0.0009, 0.8325, 0.0142], ["N", 0.999, 0.3325, 0.0136], ["Ga", 0.1673, 0.6663, 0.0552], ["Ga", 0.3331, 1.0, 0.0562], ["Ga", 0.1672, 0.1677, 0.0565], ["Ga", 0.334, 0.4998, 0.0559], ["Ga", 0.4999, 0.8324, 0.0559], ["Ga", 0.4998, 0.3336, 0.0562], ["Ga", 0.6661, 0.6658, 0.0553], ["Ga", 0.8335, 0.0009, 0.0565], ["Ga", 0.6668, 0.1673, 0.0563], ["Ga", 0.8326, 0.5001, 0.0557], ["Ga", 0.0, 0.8327, 0.0562], ["Ga", 0.9999, 0.3331, 0.0559], ["N", 0.0, 0.5, 0.07], ["N", 0.1667, 0.8333, 0.07], ["N", 0.0, 0.0, 0.07], ["N", 0.1667, 0.3333, 0.07], ["N", 0.3333, 0.6667, 0.07], ["N", 0.3333, 0.1667, 0.07], ["N", 0.5, 0.5, 0.07], ["N", 0.6667, 0.8333, 0.07], ["N", 0.5, 0.0, 0.07], ["N", 0.6667, 0.3333, 0.07], ["N", 0.8333, 0.6667, 0.07], ["N", 0.8333, 0.1667, 0.07], ["Ga", 0.0, 0.5, 0.1124], ["Ga", 0.1667, 0.8333, 0.1124], ["Ga", 0.0, 0.0, 0.1124], ["Ga", 0.1667, 0.3333, 0.1124], ["Ga", 0.3333, 0.6667, 0.1124], ["Ga", 0.3333, 0.1667, 0.1124], ["Ga", 0.5, 0.5, 0.1124], ["Ga", 0.6667, 0.8333, 0.1124], ["Ga", 0.5, 0.0, 0.1124], ["Ga", 0.6667, 0.3333, 0.1124], ["Ga", 0.8333, 0.6667, 0.1124], ["Ga", 0.8333, 0.1667, 0.1124], ["N", 0.1667, 0.6667, 0.1262], ["N", 0.3333, 1.0, 0.1262], ["N", 0.1667, 0.1667, 0.1262], ["N", 0.3333, 0.5, 0.1262], ["N", 0.5, 0.8333, 0.1262], ["N", 0.5, 0.3333, 0.1262], ["N", 0.6667, 0.6667, 0.1262], ["N", 0.8333, 1.0, 0.1262], ["N", 0.6667, 0.1667, 0.1262], ["N", 0.8333, 0.5, 0.1262], ["N", 0.0, 0.8333, 0.1262], ["N", 1.0, 0.3333, 0.1262], ["Ga", 0.1667, 0.6667, 0.1686], ["Ga", 0.3333, 1.0, 0.1686], ["Ga", 0.1667, 0.1667, 0.1686], ["Ga", 0.3333, 0.5, 0.1686], ["Ga", 0.5, 0.8333, 0.1686], ["Ga", 0.5, 0.3333, 0.1686], ["Ga", 0.6667, 0.6667, 0.1686], ["Ga", 0.8333, 1.0, 0.1686], ["Ga", 0.6667, 0.1667, 0.1686], ["Ga", 0.8333, 0.5, 0.1686], ["Ga", 0.0, 0.8333, 0.1686], ["Ga", 1.0, 0.3333, 0.1686], ["N", 0.0, 0.5, 0.1824], ["N", 0.1667, 0.8333, 0.1824], ["N", 0.0, 0.0, 0.1824], ["N", 0.1667, 0.3333, 0.1824], ["N", 0.3333, 0.6667, 0.1824], ["N", 0.3333, 0.1667, 0.1824], ["N", 0.5, 0.5, 0.1824], ["N", 0.6667, 0.8333, 0.1824], ["N", 0.5, 0.0, 0.1824], ["N", 0.6667, 0.3333, 0.1824], ["N", 0.8333, 0.6667, 0.1824], ["N", 0.8333, 0.1667, 0.1824], ["Ga", 0.0, 0.5, 0.2248], ["Ga", 0.1667, 0.8333, 0.2248], ["Ga", 0.0, 0.0, 0.2248], ["Ga", 0.1667, 0.3333, 0.2248], ["Ga", 0.3333, 0.6667, 0.2248], ["Ga", 0.3333, 0.1667, 0.2248], ["Ga", 0.5, 0.5, 0.2248], ["Ga", 0.6667, 0.8333, 0.2248], ["Ga", 0.5, 0.0, 0.2248], ["Ga", 0.6667, 0.3333, 0.2248], ["Ga", 0.8333, 0.6667, 0.2248], ["Ga", 0.8333, 0.1667, 0.2248], ["N", 0.1667, 0.6667, 0.2386], ["N", 0.3333, 1.0, 0.2386], ["N", 0.1667, 0.1667, 0.2386], ["N", 0.3333, 0.5, 0.2386], ["N", 0.5, 0.8333, 0.2386], ["N", 0.5, 0.3333, 0.2386], ["N", 0.6667, 0.6667, 0.2386], ["N", 0.8333, 1.0, 0.2386], ["N", 0.6667, 0.1667, 0.2386], ["N", 0.8333, 0.5, 0.2386], ["N", 0.0, 0.8333, 0.2386], ["N", 1.0, 0.3333, 0.2386], ["H", 0.3333, 1.0, 0.2607], ["H", 0.1667, 0.1667, 0.2607], ["H", 0.3333, 0.5, 0.2607], ["H", 0.5, 0.8333, 0.2607], ["H", 0.6667, 0.6667, 0.2607], ["H", 0.6667, 0.1667, 0.2607], ["H", 0.8333, 0.5, 0.2607], ["H", 0.0, 0.8333, 0.2607], ["H", 1.0, 0.3333, 0.2607], ["O", 0.469, 0.0504, 0.7572], ["O", 0.6514, 0.3412, 0.6482], ["O", 0.4939, 0.2542, 0.7963], ["O", 0.5171, 0.5418, 0.7931], ["O", 0.6588, 0.7996, 0.6464], ["Ti", 0.5713, 0.7674, 0.7833], ["O", 0.9227, 0.7528, 0.8098], ["O", 0.5082, 0.9851, 0.962], ["O", 0.0398, 0.5254, 0.6469], ["Ti", 0.7078, 0.5975, 0.8054], ["Ti", 0.4691, 0.2957, 0.9332], ["Ti", 0.1954, 0.2216, 0.6769], ["O", 0.2102, 0.0132, 0.8043], ["O", 0.988, 0.3918, 0.7442], ["Ti", 0.4409, 0.7748, 0.8372], ["O", 0.5289, 0.7068, 0.8604], ["Ti", 0.4708, 0.2254, 0.7561], ["Sc", 0.9884, 0.3373, 0.6667], ["Ti", 0.1694, 0.5855, 0.8802], ["O", 0.6827, 0.2845, 0.7438], ["O", 0.5644, 0.9571, 0.863], ["Ti", 0.8711, 0.8673, 0.943], ["O", 0.5897, 0.3105, 0.9017], ["O", 0.0811, 0.1797, 0.8878], ["O", 0.1443, 0.6826, 0.9069], ["O", 0.0638, 0.896, 0.7554], ["O", 0.6376, 0.0386, 0.7091], ["Ti", 0.8973, 0.9075, 0.8233], ["O", 0.0283, 0.9375, 0.8527], ["Ti", 0.1287, 0.3654, 0.7238], ["O", 0.5791, 0.5862, 0.6919], ["O", 0.3071, 0.3711, 0.7], ["O", 0.7473, 0.4916, 0.6995], ["O", 0.7699, 0.8858, 0.6994], ["O", 0.472, 0.1311, 0.6893], ["Ti", 0.8454, 0.8315, 0.67], ["O", 0.5565, 0.8486, 0.9153], ["O", 0.9753, 0.608, 0.7369], ["O", 0.923, 0.4515, 0.8041], ["O", 0.3602, 0.3479, 0.9118], ["O", 0.1379, 0.498, 0.697], ["O", 0.2141, 0.827, 0.7021], ["Ti", 0.324, 0.4659, 0.7889], ["O", 0.354, 0.0698, 0.913], ["Ti", 0.138, 0.1252, 0.7715], ["Sc", 0.5206, 0.112, 0.8828], ["Ti", 0.0338, 0.3967, 0.8308], ["O", 0.4618, 0.742, 0.6951], ["O", 0.5336, 0.0161, 0.6474], ["O", 0.5038, 0.5026, 0.6445], ["O", 0.329, 0.2841, 0.8526], ["O", 0.275, 0.7243, 0.8538], ["Ti", 0.9751, 0.9937, 0.8831], ["O", 0.2174, 0.8505, 0.6478], ["O", 0.0435, 0.2244, 0.6955], ["O", 0.3934, 0.6653, 0.8027], ["Ti", 0.5007, 0.6612, 0.6634], ["Ti", 0.6476, 0.0001, 0.9413], ["O", 0.6922, 0.2441, 0.8503], ["O", 0.4065, 0.0896, 0.8475], ["O", 0.928, 0.2203, 0.832], ["O", 0.6275, 0.3178, 0.9598], ["Ti", 0.2448, 0.338, 0.8785], ["O", 0.6805, 0.1315, 0.9124], ["O", 0.7997, 0.6551, 0.6475], ["O", 0.8058, 0.8882, 0.9059], ["Ti", 0.3178, 0.4739, 0.9405], ["Ti", 0.0571, 0.7882, 0.7227], ["Sc", 0.7808, 0.3191, 0.9367], ["Ti", 0.346, 0.1712, 0.8246], ["O", 0.3607, 0.6303, 0.9605], ["O", 0.5196, 0.4018, 0.7392], ["O", 0.1509, 0.717, 0.7827], ["O", 0.3218, 0.159, 0.9603], ["O", 0.1448, 0.304, 0.6457], ["O", 0.977, 0.0318, 0.7969], ["O", 0.8523, 0.4926, 0.911], ["Ti", 0.4656, 0.5102, 0.725], ["O", 0.9661, 0.9695, 0.6477], ["O", 0.2455, 0.4933, 0.9038], ["O", 0.0195, 0.0031, 0.9623], ["O", 0.9889, 0.4805, 0.8625], ["O", 0.8222, 0.305, 0.6937], ["O", 0.2552, 0.2794, 0.7967], ["Ti", 0.618, 0.8595, 0.7176], ["O", 0.9592, 0.4832, 0.9604], ["O", 0.5574, 0.6919, 0.7442], ["O", 0.4755, 0.4521, 0.9579], ["O", 0.8132, 0.1878, 0.6469], ["Sc", 0.7055, 0.3382, 0.8071], ["O", 0.2962, 0.1503, 0.6478], ["Ti", 0.8294, 0.4185, 0.7222], ["O", 0.2931, 0.1507, 0.7499], ["Sc", 0.2048, 0.6742, 0.6718], ["O", 0.706, 0.4948, 0.837], ["O", 0.3444, 0.6515, 0.645], ["O", 0.8028, 0.1645, 0.9607], ["Sc", 0.9979, 0.644, 0.9354], ["O", 0.9443, 0.7871, 0.6954], ["O", 0.0769, 0.2073, 0.7495], ["Ti", 0.2945, 0.014, 0.6754], ["Ti", 0.2071, 0.9969, 0.9369], ["O", 0.1968, 0.4379, 0.8514], ["O", 0.6511, 0.931, 0.757], ["O", 0.177, 0.3448, 0.9605], ["Ti", 0.6364, 0.1391, 0.6753], ["O", 0.1465, 0.4631, 0.7946], ["O", 0.7209, 0.784, 0.8035], ["O", 0.7087, 0.1665, 0.7922], ["O", 0.1651, 0.8407, 0.9588], ["Sc", 0.766, 0.4257, 0.8724], ["Ti", 0.0422, 0.5251, 0.7743], ["Ti", 0.662, 0.4944, 0.6665], ["O", 0.8573, 0.7051, 0.958], ["Sc", 0.7203, 0.0848, 0.8315], ["O", 0.723, 0.8779, 0.961], ["Ti", 0.0926, 0.8375, 0.7906], ["Ti", 0.6408, 0.8593, 0.8823], ["O", 0.041, 0.9186, 0.9138], ["Ti", 0.6435, 0.0985, 0.7549], ["O", 0.8088, 0.9598, 0.8539], ["O", 0.7395, 0.5041, 0.7802], ["O", 0.5716, 0.9034, 0.8101], ["O", 0.2997, 0.4739, 0.7492], ["O", 0.1843, 0.0625, 0.6948]]}, "definitions": "The barrier for holes is the channel's valence edge less the insulator's, and that for electrons is the insulator's conduction edge less the channel's. By our own rule, the glass's valence edge passes over one filled level for every 20 anions, which in oxides usually puts it 0.2 to 0.7 eV under the highest, and with nitrogen can put it further. Its conduction edge passes over up to as many empty levels that are spread over fewer than ten atoms.", "run_times": ["r²SCAN and HSE06 on the channel's crystal (4 atoms): 11 s on 16 vCPUs (Intel Xeon).", "melt, quench and vibrations of the glass with PET-MAD, 6 runs (116 atoms): 2,890 to 3,212 s each on 4 vCPUs (AMD EPYC).", "r²SCAN relaxation of the glass in the DFT code, 6 runs (116 atoms): 188 to 432 s each on 16 vCPUs (AMD EPYC, Intel Xeon).", "levels of the glass in the DFT code, once with HSE06 and twice with dielectric-dependent PBE0, 6 runs (116 atoms): 326 to 582 s each on 16 vCPUs (AMD EPYC, Intel Xeon).", "melt and quench of the insulator on the channel with PET-MAD, 10 runs (293 atoms): 1,349 to 1,757 s each on 16 vCPUs (AMD EPYC, Intel Xeon).", "r²SCAN relaxation of the stack in the DFT code, 10 runs (383 atoms): 433 to 1,318 s each on 16 vCPUs (Intel Xeon)."]}